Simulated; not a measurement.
{"formula": "K2Ca(SO4)2·H2O", "space_group": "P2_1/m", "property": "relaxed structure and formation energy", "method": {"name": "r²SCAN", "program": "dft", "known_error": "On oxides and halides in our tests, it missed measured formation enthalpies by 0.07 eV per atom and volumes by 1% on average. Its competing phases and elements may have used any of our builds. Put on one zero, their energies agreed within 0.13 meV per atom in nine of ten, but about one magnetic run in fifty ended in another state."}, "notes": ["A learned potential took the relaxation's first steps, and DFT finished it. No distortion of lower symmetry was looked for, except any that an order of spins or orbitals brings, so the crystal may be unstable against one.", "The hull is built from a list of measured and predicted phases of these elements, in the same method. Most of those were relaxed by a learned potential and then loosely by DFT, which in a few left the potential's cell as it was.", "A label such as S1 counts that element's sites, in the structure's order.", "Our list of phases has no other structure of this formula, so none was compared.", "The gap in r²SCAN is typically 20 to 30% too narrow, by our tests."], "values": {"formation_energy_eV_per_atom": -1.993, "energy_above_hull_meV_per_atom": 0, "cohesive_energy_eV_per_atom": 4.49, "band_gap_eV": 6.32, "gap_is_direct": true, "least_direct_gap_eV": 6.32, "density_g_per_cm3": 2.6, "volume_Å3_per_atom": 13.1, "magnetic_order": "none", "dimensions_of_bonding": 3, "is_polar": false, "nearest_neighbours_Å": {"H–O": 0.98, "S–O": 1.47, "Ca–O": 2.39, "K–O": 2.68}, "neighbours": {"K": "8 O at 2.68 to 2.97 Å [1 more O at 3.38 Å]", "Ca": "9 O at 2.39 to 2.72 Å", "H": "1 O at 0.98 Å, facing 1 O at 1.75 Å (O–H···O 168°)", "S1 and S2": "4 O at 1.47 to 1.49 Å", "O1": "1 S at 1.47 Å, 1 Ca at 2.72 Å and 2 K at 2.75 Å", "O2 and O3": "1 S at 1.48 Å and 4 K at 2.85 to 2.96 Å", "O4": "2 H at 0.98 Å (107° apart), 1 Ca at 2.46 Å and 2 K at 2.97 Å", "O5": "1 S at 1.48 Å, 1 Ca at 2.39 Å and 2 K at 2.68 Å", "O6": "1 S at 1.49 Å, 1 Ca at 2.54 Å and 1 K at 2.95 Å", "O7": "1 S at 1.48 Å and 2 Ca at 2.44 and 2.52 Å"}, "shortest_distances_of_other_pairs_Å": {"K–K": 3.45}, "lowest_mixture_of_other_formulas": [{"formula": "K2SO4", "space_group": "Pnma", "share_of_atoms": 0.438, "formation_energy_eV_per_atom": -2.047, "structure_is_from": "the Materials Project"}, {"formula": "CaSO4", "space_group": "Cmcm", "share_of_atoms": 0.375, "formation_energy_eV_per_atom": -2.392, "structure_is_from": "the Materials Project"}, {"formula": "H2O", "space_group": "Cmc2_1", "share_of_atoms": 0.188, "formation_energy_eV_per_atom": -1.045, "structure_is_from": "the Materials Project"}], "energy_above_that_mixture_meV_per_atom": -5}, "measured": ["Measured at an unlisted temperature: a = 6.250 Å, b = 7.150 Å, c = 9.770 Å and β = 104.00° (Corazza and Sabelli, Zeitschrift für Kristallographie 124, 398, 1967; COD 9008128). The relaxed volume is 1.0% smaller. In the measured cell, the relaxed fractional coordinates put every atom within 0.07 Å of its measured place.", "Measured: density 2.6 g/cm³ (syngenite, printed as specific gravity).", "Measured: density 2.6 g/cm³ (syngenite, listed as specific gravity).", "Measured: density 2.5707 g/cm³ (syngenite).", "Measured: formation enthalpy -3177 kJ/mol for K2Ca(SO4)2(H2O) (monoclinic).", "Measured: formation enthalpy -3172 kJ/mol for K2Ca(SO4)2(H2O) (syngenite, 298 K).", "Measured: volume 13.08 Å³/atom (diffraction).", "Measured: volume 13.24 Å³/atom (diffraction)."], "structure": {"cell": {"a": 6.23, "b": 7.119, "c": 9.741, "beta": 103.94}, "sites": [["K", "4f", 0.1954, 0.0078, 0.3359], ["Ca", "2e", 0.3333, 0.25, 0.9673], ["H", "4f", 0.4038, 0.6397, 0.7518], ["S", "2e", 0.2665, 0.25, 0.6381], ["S", "2e", 0.8393, 0.25, 0.9886], ["O", "2e", 0.0182, 0.25, 0.1183], ["O", "2e", 0.0525, 0.25, 0.5314], ["O", "2e", 0.4499, 0.25, 0.5657], ["O", "2e", 0.5009, 0.25, 0.2231], ["O", "2e", 0.9427, 0.25, 0.8664], ["O", "4f", 0.2804, 0.0828, 0.7317], ["O", "4f", 0.3063, 0.5832, 0.0199]], "relaxed_in": "r²SCAN", "before_relaxation": {"source": "a measured one from the Crystallography Open Database", "space_group": "P2_1/m", "cell": {"a": 6.25, "b": 7.15, "c": 9.77, "beta": 104}, "sites": [["K", "4f", 0.1947, 0.0068, 0.3357], ["Ca", "2e", 0.3327, 0.25, 0.9679], ["H", "4f", 0.403, 0.646, 0.757], ["S", "2e", 0.2697, 0.25, 0.6373], ["S", "2e", 0.8396, 0.25, 0.9897], ["O", "2e", 0.0167, 0.25, 0.1191], ["O", "2e", 0.0586, 0.25, 0.5322], ["O", "2e", 0.4493, 0.25, 0.565], ["O", "2e", 0.5015, 0.25, 0.2244], ["O", "2e", 0.9421, 0.25, 0.8687], ["O", "4f", 0.2837, 0.0842, 0.7296], ["O", "4f", 0.3041, 0.584, 0.0187]]}}, "notes_on_the_results": {"notes": ["Through its 9 O, Ca shares edges with 2 Ca and 3 S, and corners with 2 S. Through its 4 O, S1 shares an edge with 1 Ca. Through its 4 O, S2 shares edges with 2 Ca, and corners with 2 Ca. That count leaves out K.", "The formation energy is relative to bcc K, fcc Ca, H₂ molecules, orthorhombic S₈ and O₂ molecules.", "The relaxed crystal is itself among the listed phases, one from the Materials Project, and the Materials Project or the COD lists a sample in its space group.", "No moments survive from a start with parallel spins.", "The band gap is direct, at Γ."]}, "run_times": {"relaxation_and_ground_state": ["The learned potential PET-MAD, first guess at the structure, which DFT may not use (32 atoms): 29 s on 4 vCPUs (AMD EPYC).", "r²SCAN single point, 2 runs (32 atoms): 12 s (90 k-points) and 13 s (24 k-points, spin-polarised) on 16 vCPUs (AMD EPYC).", "r²SCAN relaxation (32 atoms, 24 k-points, 6 steps): 13 s on 16 vCPUs (AMD EPYC).", "r²SCAN single point with band energies (32 atoms, 24 k-points, bands at 78 k-points): 19 s on 16 vCPUs (AMD EPYC).", "r²SCAN single point with band energies (32 atoms, 24 k-points, bands at 5 k-points): 16 s on 4 vCPUs (AMD EPYC).", "Together these used 18 vCPU-minutes."]}}